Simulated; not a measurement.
{"formula": "ZrTa14Nb", "space_group": "Cmmm", "property": "plasma frequency and Fermi velocity", "method": {"name": "r²SCAN", "program": "The DFT code and BoltzTraP2 26.3.1", "known_error": "In our tests on 28 metals, its plasma frequencies missed the measured ones by 13% in the median and were mostly too high, most of all in the magnets Fe and FeSn, at 1.7 and 2.6 times the measured."}, "notes": ["BoltzTraP2 interpolated the bands from 13520 irreducible k-points. The sums over the Fermi surface are at 300 K, without spin–orbit coupling. The plasma frequency is Drude's, unscreened. All electrons are taken to have one mean free path λ, which isn't calculated. Correlations that make electrons heavier are left out."], "values": {"plasma_frequency_eV": 6.56, "rms_fermi_velocity_1e5_m_per_s": 4.79, "resistivity_times_mean_free_path_1e-16_ohm_m2": 5.93, "lowest_plasma_frequency_eV": 5.83, "highest_plasma_frequency_eV": 7.55, "resistivity_times_mean_free_path_along_best_axis_1e-16_ohm_m2": 4.54, "resistivity_times_mean_free_path_along_worst_axis_1e-16_ohm_m2": 7.37}, "structure": {"cell": {"a": 6.631, "b": 9.396, "c": 9.388}, "sites": [["Zr", "2a", 0, 0, 0], ["Ta", "2c", 0.5, 0, 0.5], ["Ta", "2d", 0, 0, 0.5], ["Ta", "4e", 0.25, 0.25, 0], ["Ta", "4f", 0.25, 0.25, 0.5], ["Ta", "8n", 0, 0.2475, 0.2518], ["Ta", "8o", 0.2559, 0, 0.2548], ["Nb", "2b", 0.5, 0, 0]], "relaxed_in": "r²SCAN", "starting_structure": "a calculated one from the Alexandria database"}, "ground_state": {"method": "r²SCAN", "program": "dft", "energy_above_hull_meV_per_atom": 48, "magnetic_order": "none"}, "notes_on_the_results": {"notes": ["The plasma frequency is 7.55 eV along a, 6.16 along b and 5.83 along c, with a root mean square of 6.56. On their own k-mesh, these sums have 1.31 states per eV and atom at the Fermi level.", "The resistivity times λ is 4.54 × 10⁻¹⁶ Ω m² along a, 6.67 along b and 7.37 along c, with a harmonic mean of 5.93."]}, "run_times": {"this_property": ["r²SCAN single point with band energies, 36 runs (16 atoms, 144 k-points): from 8 s (bands at 55 k-points) to 2.7 min (bands at 901 k-points) on 16 vCPUs, summing to 36 min.", "BoltzTraP2, band interpolation and Boltzmann transport, 5 runs (16 atoms, 18 bands): from 5 s (55 irreducible k-points) to 57 s (2,316 irreducible k-points) on 4 vCPUs (AMD EPYC), summing to 90 s.", "BoltzTraP2, band interpolation and Boltzmann transport, 2 runs (16 atoms, 18 bands): 2.9 min (6,636 irreducible k-points) and 11 min (13,520 irreducible k-points) on 32 vCPUs (AMD EPYC).", "Together these used 17 vCPU-hours."]}}